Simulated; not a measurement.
{"formula": "CsRbK4Bi2", "space_group": "P-6m2", "property": "relaxed structure and formation energy", "method": {"name": "r²SCAN+rVV10", "program": "dft"}, "notes": ["A learned potential took the relaxation's first steps, and DFT finished it. No distortion of lower symmetry was looked for, except any that an order of spins or orbitals brings, so the crystal may be unstable against one.", "The hull is built from a list of measured and predicted phases of these elements, in the same method. Most of those were relaxed by a learned potential and then loosely by DFT, which in a few left the potential's cell as it was.", "Without spin–orbit coupling, which lowers free atoms of Tl, Pb, Bi and Po, the cohesive energy is too high.", "A label such as K1 counts that element's sites, in the structure's order.", "The formation energy is relative to bcc Cs, bcc Rb, bcc K and rhombohedral Bi.", "Our list of phases has no other structure of this formula, so none was compared.", "Without spin–orbit coupling, the gap in r²SCAN+rVV10 of a compound of Pb, Bi or Po can be far wider than the real one, as it is in PbTe and Bi₂Te₃."], "caution": "Some of these results are doubtful; see the notes after them.", "structure": {"cell": {"a": 6.434, "c": 10.744}, "sites": [["Cs", "1a", 0, 0, 0], ["Rb", "1b", 0, 0, 0.5], ["K", "2h", "1/3", "2/3", 0.3306], ["K", "2i", "2/3", "1/3", 0.1684], ["Bi", "1c", "1/3", "2/3", 0], ["Bi", "1f", "2/3", "1/3", 0.5]], "relaxed_in": "r²SCAN+rVV10", "before_relaxation": {"source": "a calculated one from the Open Quantum Materials Database", "space_group": "P-6m2", "cell": {"a": 6.505, "c": 10.923}, "sites": [["Cs", "1a", 0, 0, 0], ["Rb", "1b", 0, 0, 0.5], ["K", "2h", "1/3", "2/3", 0.3299], ["K", "2i", "2/3", "1/3", 0.1721], ["Bi", "1c", "1/3", "2/3", 0], ["Bi", "1f", "2/3", "1/3", 0.5]]}}, "values": {"formation_energy_eV_per_atom": -0.465, "energy_above_hull_meV_per_atom": 71, "cohesive_energy_eV_per_atom": 1.76, "band_gap_eV": 0.09, "gap_is_direct": false, "least_direct_gap_eV": 0.26, "density_g_per_cm3": 3.42, "volume_Å3_per_atom": 48.14, "magnetic_order": "none", "formation_energy_with_spin_orbit_eV_per_atom": -0.462, "band_gap_with_spin_orbit_eV": 0.0, "states_at_fermi_level_with_spin_orbit_per_eV_per_atom": null, "dimensions_of_bonding": 3, "is_polar": false, "nearest_neighbours_Å": {"K–Bi": 3.55, "Cs–Bi": 3.71, "Rb–Bi": 3.71}, "neighbours": {"Cs": "3 Bi at 3.71 Å and 6 K at 4.13 Å", "Rb": "3 Bi at 3.71 Å and 6 K at 4.14 Å", "K1": "4 Bi (1 at 3.55 and 3 at 4.14 Å), 4 K (1 at 3.64 and 3 at 4.10 Å) and 3 Rb at 4.14 Å", "K2": "4 Bi (1 at 3.56 and 3 at 4.13 Å), 4 K (1 at 3.62 and 3 at 4.10 Å) and 3 Cs at 4.13 Å", "Bi1": "8 K (2 at 3.55 and 6 at 4.13 Å) and 3 Cs at 3.71 Å", "Bi2": "8 K (2 at 3.56 and 6 at 4.14 Å) and 3 Rb at 3.71 Å"}, "lowest_mixture_of_other_formulas": [{"formula": "CsK2Bi", "space_group": "Fm-3m", "share_of_atoms": 0.5, "formation_energy_eV_per_atom": -0.552, "structure_is_from": "the Materials Project"}, {"formula": "RbK2Bi", "space_group": "Fm-3m", "share_of_atoms": 0.5, "formation_energy_eV_per_atom": -0.521, "structure_is_from": "the Materials Project"}], "energy_above_that_mixture_meV_per_atom": 71}, "notes_on_the_results": {"notes": ["The values with spin–orbit coupling rest on a further run, with no atom moved. All the others leave it out. Its states at the Fermi level have no value with spin–orbit coupling, since the mesh of k-points doesn't resolve so few.", "With a gap as narrow as this crystal's, r²SCAN+rVV10 can put the wrong valley lowest, as it does in Ge.", "No moments survive from a start with parallel spins.", "The band gap is indirect, from H to Γ. The least direct gap lies at Γ.", "With spin–orbit coupling it has no gap, as the valence and conduction bands overlap by at least 0.11 eV."], "on_the_method": {"known_error": "On compounds with a large volume per atom in our tests, it missed measured formation enthalpies by 0.06 eV per atom and volumes by 1.7% on average. Its competing phases and elements may have used any of our builds. Put on one zero, their energies agreed within 0.13 meV per atom in nine of ten, but about one magnetic run in fifty ended in another state."}}, "run_times": {"relaxation_and_ground_state": ["The learned potential PET-MAD, first guess at the structure, which DFT may not use (8 atoms): 13 s on 4 vCPUs (Intel Xeon).", "r²SCAN+rVV10 single point, 4 runs (8 atoms): from 11 s (75 k-points) to 38 s (48 k-points, spin-polarised) on 4 vCPUs (Intel Xeon), summing to 83 s.", "r²SCAN+rVV10 relaxation, 2 runs (8 atoms): 7 s (320 k-points, 2 steps) and 18 s (144 k-points, 6 steps) on 16 vCPUs (Intel Xeon).", "r²SCAN+rVV10 single point with band energies (8 atoms, 144 k-points, bands at 64 k-points): 13 s on 16 vCPUs (Intel Xeon).", "r²SCAN+rVV10 single point with band energies (8 atoms, 144 k-points, bands at 18 k-points): 23 s on 4 vCPUs (Intel Xeon).", "r²SCAN+rVV10+SOC single point with band energies (8 atoms, 75 k-points, bands at 8 k-points): 13 s on 16 vCPUs (Intel Xeon).", "r²SCAN+rVV10+SOC single point with density of states (8 atoms, 75 k-points, 600-point k-mesh for the density of states): 31 s on 16 vCPUs (Intel Xeon).", "Together these used 30 vCPU-minutes."]}}